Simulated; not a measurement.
{"formula": "Sr2MgAu4In3", "space_group": "P-4m2", "property": "Mössbauer parameters", "of": {"nucleus": "197Au"}, "method": {"name": "r²SCAN", "program": "dft", "known_error": "Those of linear gold(I) were 11 to 38% too small, and those of square-planar gold(III) up to 1.9 mm/s off, most of all where the measured one is near zero."}, "notes": ["Spin–orbit coupling is left out, which can move the gradients at and beside Au and In. In our tests it moved some heavy elements' by next to nothing, and Bi's in Bi₂Se₃ by over half.", "The line was fitted to shifts from −1.47 to +2.45 mm/s, so one outside that range may be further off."], "caution": "Some of these results are doubtful; see the notes after them.", "values": {"sites": {"Au1": {"isomer_shift_mm_per_s": null, "quadrupole_splitting_mm_per_s": 0.14, "Vzz_1e21_V_per_m2": 1.27, "asymmetry": 0, "Vzz_axis": "along c"}, "Au2": {"isomer_shift_mm_per_s": null, "quadrupole_splitting_mm_per_s": 0.19, "Vzz_1e21_V_per_m2": 1.82, "asymmetry": 0, "Vzz_axis": "along c"}, "Au3": {"isomer_shift_mm_per_s": null, "quadrupole_splitting_mm_per_s": 1.48, "Vzz_1e21_V_per_m2": 13.5, "asymmetry": 0.41, "Vzz_axis": "at right angles to c"}}}, "structure": {"cell": {"a": 4.741, "c": 11.067}, "sites": [["Sr", "2g", 0, 0.5, 0.2618], ["Mg", "1a", 0, 0, 0], ["Au", "1c", 0.5, 0.5, 0.5], ["Au", "1d", 0, 0, 0.5], ["Au", "2g", 0, 0.5, 0.8711], ["In", "1b", 0.5, 0.5, 0], ["In", "2g", 0, 0.5, 0.6271]], "relaxed_in": "r²SCAN", "starting_structure": "a calculated one from the Alexandria database"}, "ground_state": {"method": "r²SCAN", "program": "dft", "energy_above_hull_meV_per_atom": 41, "magnetic_order": "none"}, "notes_on_the_results": {"notes": ["The parameters are for atoms at rest. Velocities are for the γ ray of 77.3 keV. The splitting has the sign of eQVzz, for the ground level's tabulated quadrupole moment Q of +547 mb (Stone, IAEA, INDC(NDS)-0833, 2021). A site's number counts its element's sites in the structure's order.", "At Au1 the isomer shift comes out as +3.72 mm/s.", "At Au2 the isomer shift comes out as +3.65 mm/s.", "At Au2, a coarser mesh of k-points changes the quadrupole splitting by 0.02 mm/s.", "At Au3 the isomer shift comes out as +4.85 mm/s.", "By Löwdin's projections in the DFT code, Au1's d orbitals hold 9.67 electrons, and dxy + dx²−y² − (dxz + dyz)/2 − dz² is +0.01, with z along the axis of Vzz; Au2's d orbitals hold 9.67 electrons, and dxy + dx²−y² − (dxz + dyz)/2 − dz² is +0.01, with z along the axis of Vzz; Au3's d orbitals hold 9.70 electrons, and dxy + dx²−y² − (dxz + dyz)/2 − dz² is −0.04, with z along the axis of Vzz. These counts move charge from anions to cations, so they compare only between sites with like neighbours, and to about 0.03 electron. A positive imbalance makes Vzz more positive, but uneven p orbitals, which aren't counted, often outweigh it.", "The isomer shift is against a source in Pt, from the density at the nucleus by a straight line that is fitted to the measured shifts of 12 sites. It misses those by nearly a fifth of their range, so the shift isn't given as a value."]}, "run_times": {"this_property": ["r²SCAN single point with electric field gradients (10 atoms, 1,620 k-points): 3.7 min on 4 vCPUs (Intel Xeon).", "r²SCAN single point with electric field gradients on a coarser k-mesh as a check (10 atoms, 768 k-points): 31 s on 4 vCPUs (Intel Xeon).", "r²SCAN single point (10 atoms, 384 k-points): 27 s on 4 vCPUs (AMD EPYC).", "Together these used 19 vCPU-minutes."]}}